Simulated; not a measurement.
{"material": "amorphous SiO₂/largely crystalline HfO₂ with an oxide layer of 50% Be and 50% La, at 3.6×10¹⁴ cations/cm²", "family": "thinner and thicker dipole layers between amorphous silica and largely crystalline hafnia", "design": {"dopant": "La", "codopant": "Be", "share": 50, "cations": 4}, "added_cations_1e14_per_cm2": {"Be": 1.81, "La": 1.81}, "method": "Learned potentials made this structure. NEP89 quenched the two films, and PET-MAD relaxed them, and then, with every mass set to 25 u, melted the middle of the stack at 5000 K, held it at 3200 K for 4.5 ps, cooled it to 1400 K in 9 ps and then to 100 K, and relaxed it. r²SCAN at 500 eV (PAW, Γ point, dipole correction) then relaxed it for up to 12 steps, towards 0.12 eV/Å. Atoms tagged 0 stayed where the potentials put them, and those tagged 2 moved as one body. The undoped stacks' and crystalline oxides' values were calculated beforehand in the DFT code, with the same PAW files. A threshold shift is the vacuum step of a blank, which is the same stack with a layer of HfO₂, less this stack's. The blank's layer has as many cations as this one. What HSE06 adds to the blank is taken from a blank with eight. No cell was tested for whether bonds still join the silica to the hafnia.", "check_against_measurements": "At this dose the method failed its check. With La, Al and Y, mean shifts from the blank were 0.165 V off, where predicting no shift gives 0.166, though the three came out in the measured order. From the stack with no layer, which wasn't the check's zero, they were 0.05 V off. The measured values were interpolated or scaled from other doses, and the other elements and quantities are unchecked at this one. No measured shift was compared for Be. Measured with La alone, in other stacks: −55 mV for each 10¹⁴/cm² (Suarez-Segovia et al., IEEE Electron Device Letters), and −0.35 V from a cap of unknown dose (Sato et al., VLSI Symposium 2008).", "limits": "There is no silicon channel, gate metal or fixed charge, and the layer was put at the interface by hand. The potentials have no explicit long-range electrostatics. PET-MAD's energies favour large dipoles more than r²SCAN's do, so it probably exaggerates differences between layers. The slab's free faces can set its gap. The melt's height is fixed by an assumed volume for each oxide, which the added thickness mostly repeats.", "note": "This is one small glass. Its step scatters from glass to glass by 0.6 to 1.2 V, depending on the layer, so only the mean of many is a prediction. A state's shares are as the DFT code divides it among the atoms, and another division would give other shares.", "zero_of_the_shifts": "The blank only adds HfO₂ to HfO₂, which should shift nothing, yet its vacuum step lies 0.21 ± 0.05 V from that of the stack with no layer, for an unknown cause. So the zero of these shifts is unsure by about that much, and those from the blank were mostly more negative than the measured ones.", "threshold_shift_of_all_cells_V": {"mean": -0.301, "standard_error": 0.077, "cells": 127, "mean_from_the_stack_with_no_layer": -0.089}, "r2SCAN": {"vacuum_step_hafnia_less_silica_eV": -0.254, "slab_gap_eV": 3.81, "highest_filled_state_shares": {"O": 0.95, "Si": 0.0, "Hf": 0.05, "Be": 0.0, "La": 0.0}, "lowest_empty_state_shares": {"O": 0.63, "Si": 0.35, "Hf": 0.01, "Be": 0.0, "La": 0.02}, "threshold_shift_V": -0.968, "largest_force_left_eV_per_angstrom": 1.819, "dopants": {"Be": {"effective_coordination_number": 3.43, "oxygen_bond_angstrom": 1.606, "share_of_its_oxygens_on_Si": 0.43, "share_of_its_oxygens_on_Hf": 0.71}, "La": {"effective_coordination_number": 5.68, "oxygen_bond_angstrom": 2.461, "share_of_its_oxygens_on_Si": 0.8, "share_of_its_oxygens_on_Hf": 0.6}}, "Si_O_Si_bridges": 38, "oxygens_on_one_Si": 19, "O_O_bonds": 0}, "structure_from_the_learned_potentials": {"cell_angstrom": [10.5, 10.5, 28.0], "elements": "O O Si O Si O Si O O O O Si O Si O O Si O O O O O O Si O O O O Si O O O Si Si Si O O Si O O Si O Si O O Si Si O O Si O Si Si O Si Si O O O O O O O O O O O Si O O Si Si Hf O O Hf O Hf Hf O O O O O O Hf O Hf O O O O O Hf Hf O Hf Hf O O Hf Hf O O Hf Hf Hf O O Hf O Hf O O O O O O Hf Hf O O O Hf O Hf O O O O O O O O O O O O Hf O O O Hf Hf Be La O O O O Be O La", "tags": "111000110001001010101111110011110111101001001100010100001011100110110101222222112212222211212222122111211211212111222212121211211121111121121121111111111", "positions_angstrom": [[8.589, 5.002, 10.159], [3.49, 5.587, 10.117], [1.477, 4.367, 12.764], [10.055, 2.446, 9.187], [4.059, 4.326, 6.237], [10.076, 6.903, 8.028], [2.569, 6.694, 10.897], [7.689, 1.183, 12.776], [9.13, 8.247, 6.15], [6.52, 6.773, 7.992], [8.006, 0.011, 6.082], [4.566, 9.114, 11.011], [5.602, 4.932, 6.171], [1.937, 6.441, 5.929], [1.374, 7.268, 9.946], [5.473, 0.71, 6.819], [1.959, 2.751, 18.073], [7.048, 4.171, 8.224], [7.894, 9.178, 12.115], [9.766, 10.467, 7.935], [8.874, 0.493, 10.409], [5.473, 8.255, 9.978], [4.032, 0.117, 10.377], [3.215, 1.353, 9.696], [3.866, 2.878, 9.973], [6.882, 6.067, 11.669], [3.003, 5.303, 5.391], [2.064, 6.485, 7.554], [8.614, 0.086, 11.968], [6.456, 4.92, 14.059], [1.596, 3.933, 9.25], [4.5, 6.185, 12.865], [3.913, 1.186, 6.663], [8.323, 6.42, 11.004], [7.43, 3.987, 9.765], [7.025, 9.801, 14.61], [1.839, 5.901, 12.143], [9.46, 9.825, 6.445], [6.706, 3.016, 10.697], [7.665, 1.368, 8.276], [1.809, 9.397, 6.186], [8.094, 7.581, 9.889], [6.841, 5.403, 7.168], [6.835, 9.361, 8.195], [9.542, 6.661, 11.978], [0.834, 2.812, 10.132], [6.793, 7.977, 9.05], [0.389, 10.054, 5.661], [3.007, 0.001, 5.954], [3.021, 10.314, 14.804], [3.948, 2.685, 5.945], [3.18, 4.245, 9.256], [1.074, 7.456, 8.389], [0.328, 6.162, 5.624], [9.141, 1.09, 8.951], [9.542, 6.713, 6.502], [1.439, 10.094, 14.493], [3.537, 4.511, 7.718], [5.359, 9.657, 12.286], [3.73, 8.861, 14.603], [2.738, 3.783, 13.525], [3.166, 1.264, 8.109], [1.465, 8.93, 7.749], [0.726, 3.453, 11.61], [3.313, 8.088, 11.35], [2.218, 7.992, 5.424], [9.661, 8.786, 14.363], [6.091, 6.162, 13.096], [8.254, 5.712, 6.389], [1.708, 1.435, 10.265], [6.946, 0.243, 7.325], [10.385, 10.247, 14.177], [9.871, 8.88, 22.172], [2.867, 2.383, 20.603], [8.116, 4.787, 22.598], [8.12, 0.972, 21.083], [9.865, 2.385, 20.6], [4.618, 0.972, 21.086], [6.038, 3.91, 18.779], [8.654, 6.662, 18.848], [2.868, 7.63, 20.587], [1.119, 10.024, 22.604], [1.486, 2.738, 16.426], [8.122, 10.029, 22.604], [9.869, 5.103, 20.784], [6.37, 8.881, 22.176], [6.368, 10.357, 20.794], [1.121, 6.218, 21.066], [6.67, 6.48, 16.529], [8.192, 10.031, 19.116], [4.616, 10.028, 22.609], [1.084, 9.038, 18.662], [9.874, 7.631, 20.584], [2.87, 3.636, 22.185], [6.368, 3.639, 22.18], [8.117, 2.343, 22.556], [2.822, 10.163, 18.253], [9.867, 3.637, 22.182], [9.87, 10.357, 20.788], [9.65, 4.511, 16.6], [3.322, 6.994, 14.274], [7.506, 4.78, 15.738], [4.62, 2.341, 22.56], [5.98, 8.735, 17.124], [6.429, 10.266, 18.246], [1.119, 0.972, 21.082], [10.356, 3.145, 15.32], [6.014, 3.878, 16.826], [1.119, 7.582, 22.542], [9.56, 8.568, 18.729], [1.119, 4.781, 22.6], [9.858, 5.007, 18.543], [1.611, 1.236, 18.69], [8.952, 8.67, 16.892], [6.369, 5.104, 20.778], [8.122, 7.588, 22.538], [6.364, 2.383, 20.6], [2.871, 5.101, 20.786], [4.865, 6.954, 17.362], [8.12, 6.221, 21.064], [1.422, 6.971, 14.595], [4.62, 4.785, 22.6], [7.943, 4.127, 18.774], [2.869, 8.879, 22.174], [6.938, 1.077, 16.945], [7.579, 8.116, 15.634], [1.115, 2.338, 22.557], [3.315, 8.11, 18.034], [0.925, 3.776, 18.739], [6.513, 7.577, 13.778], [6.371, 7.634, 20.586], [3.158, 0.199, 16.402], [0.95, 6.443, 18.931], [3.595, 1.033, 13.948], [4.961, 5.666, 18.868], [3.552, 3.07, 17.905], [4.622, 7.587, 22.538], [8.668, 6.391, 15.008], [7.493, 1.221, 15.001], [2.869, 10.355, 20.791], [0.251, 4.546, 13.869], [4.623, 0.406, 18.946], [4.619, 6.22, 21.065], [10.142, 6.902, 13.852], [6.683, 9.065, 13.109], [5.396, 1.674, 12.374], [8.375, 3.091, 15.002], [9.767, 1.009, 15.052], [3.932, 6.05, 15.875], [5.857, 2.183, 14.49], [1.952, 7.662, 18.802], [10.123, 0.139, 12.619], [3.95, 3.068, 15.537]]}, "structure_after_r2SCAN": {"cell_angstrom": [10.5, 10.5, 28.0], "elements": "O O Si O Si O Si O O O O Si O Si O O Si O O O O O O Si O O O O Si O O O Si Si Si O O Si O O Si O Si O O Si Si O O Si O Si Si O Si Si O O O O O O O O O O O Si O O Si Si Hf O O Hf O Hf Hf O O O O O O Hf O Hf O O O O O Hf Hf O Hf Hf O O Hf Hf O O Hf Hf Hf O O Hf O Hf O O O O O O Hf Hf O O O Hf O Hf O O O O O O O O O O O O Hf O O O Hf Hf Be La O O O O Be O La", "tags": "111000110001001010101111110011110111101001001100010100001011100110110101222222112212222211212222122111211211212111222212121211211121111121121121111111111", "positions_angstrom": [[8.567, 5.151, 10.19], [3.604, 5.613, 10.055], [1.09, 4.479, 12.757], [10.055, 2.446, 9.187], [4.059, 4.326, 6.237], [10.076, 6.903, 8.028], [2.627, 6.646, 10.869], [7.934, 1.342, 12.759], [9.13, 8.247, 6.15], [6.52, 6.773, 7.992], [8.006, 0.011, 6.082], [4.586, 9.098, 11.013], [5.602, 4.932, 6.171], [1.937, 6.441, 5.929], [1.478, 7.326, 9.932], [5.473, 0.71, 6.819], [2.195, 3.245, 18.146], [7.048, 4.171, 8.224], [7.986, 9.278, 12.211], [9.766, 10.467, 7.935], [8.876, 0.453, 10.379], [5.441, 8.237, 9.943], [3.978, 0.061, 10.366], [3.216, 1.348, 9.706], [3.908, 2.865, 9.959], [6.946, 6.246, 11.818], [3.003, 5.303, 5.391], [2.064, 6.485, 7.554], [8.757, 0.153, 11.98], [6.917, 5.142, 14.281], [1.629, 3.967, 9.347], [4.647, 6.003, 13.169], [3.913, 1.186, 6.663], [8.338, 6.57, 11.075], [7.481, 4.079, 9.766], [7.091, 10.094, 14.576], [1.903, 5.695, 11.962], [9.46, 9.825, 6.445], [6.77, 3.093, 10.685], [7.665, 1.368, 8.276], [1.809, 9.397, 6.186], [8.092, 7.674, 9.906], [6.841, 5.403, 7.168], [6.835, 9.361, 8.195], [9.611, 6.926, 11.947], [0.799, 2.836, 10.166], [6.793, 7.977, 9.05], [0.389, 10.054, 5.661], [3.007, 0.001, 5.954], [3.227, 10.668, 14.78], [3.948, 2.685, 5.945], [3.219, 4.242, 9.269], [1.074, 7.456, 8.389], [0.328, 6.162, 5.624], [9.141, 1.09, 8.951], [9.542, 6.713, 6.502], [1.681, 10.417, 14.386], [3.537, 4.511, 7.718], [5.414, 9.669, 12.248], [3.937, 9.208, 14.712], [1.872, 3.649, 13.969], [3.166, 1.264, 8.109], [1.465, 8.93, 7.749], [0.464, 3.469, 11.61], [3.419, 7.976, 11.498], [2.218, 7.992, 5.424], [9.886, 9.124, 14.411], [6.262, 6.236, 13.326], [8.254, 5.712, 6.389], [1.725, 1.494, 10.304], [6.946, 0.243, 7.325], [10.62, 10.545, 14.085], [10.12, 9.42, 22.101], [3.116, 2.922, 20.533], [8.365, 5.326, 22.528], [8.368, 1.512, 21.013], [10.114, 2.924, 20.53], [4.867, 1.512, 21.016], [6.096, 4.376, 18.617], [8.896, 7.158, 18.795], [3.116, 8.17, 20.516], [1.368, 10.564, 22.533], [1.684, 3.146, 16.55], [8.371, 10.568, 22.534], [10.118, 5.643, 20.714], [6.618, 9.421, 22.105], [6.616, 10.897, 20.724], [1.37, 6.758, 20.996], [6.707, 6.825, 16.552], [8.422, 10.634, 19.098], [4.864, 10.568, 22.539], [1.231, 9.58, 18.535], [10.123, 8.17, 20.514], [3.118, 4.176, 22.114], [6.617, 4.179, 22.109], [8.366, 2.882, 22.485], [3.032, 10.68, 18.21], [10.116, 4.176, 22.112], [10.119, 10.897, 20.718], [10.157, 5.031, 16.518], [3.523, 7.367, 14.201], [7.887, 5.134, 16.096], [4.869, 2.88, 22.49], [6.085, 9.125, 17.154], [6.624, 10.653, 18.24], [1.368, 1.511, 21.012], [10.703, 3.508, 15.251], [6.041, 4.201, 16.721], [1.368, 8.122, 22.472], [9.733, 9.145, 18.696], [1.368, 5.32, 22.53], [10.188, 5.564, 18.446], [1.816, 1.726, 18.743], [8.967, 9.228, 16.918], [6.618, 5.644, 20.708], [8.371, 8.128, 22.467], [6.613, 2.923, 20.529], [3.12, 5.64, 20.716], [4.912, 7.386, 17.292], [8.368, 6.761, 20.994], [1.607, 7.234, 14.147], [4.869, 5.325, 22.53], [8.014, 4.742, 18.2], [3.118, 9.419, 22.104], [7.096, 1.39, 16.888], [7.622, 8.48, 15.717], [1.364, 2.877, 22.486], [3.439, 8.646, 17.936], [1.208, 4.312, 18.819], [6.458, 7.765, 13.898], [6.62, 8.173, 20.515], [3.323, 0.728, 16.333], [1.168, 6.969, 18.791], [3.824, 1.332, 13.854], [5.088, 6.125, 18.813], [3.801, 3.517, 17.926], [4.871, 8.127, 22.467], [8.82, 6.836, 15.202], [7.738, 1.571, 14.966], [3.118, 10.895, 20.72], [-0.164, 4.996, 13.687], [4.846, 0.887, 18.878], [4.868, 6.759, 20.995], [10.177, 7.215, 13.834], [6.746, 9.203, 13.174], [5.632, 1.669, 12.358], [8.67, 3.334, 15.473], [10.032, 1.37, 14.85], [3.898, 6.463, 15.884], [6.092, 2.457, 14.384], [2.054, 8.223, 18.579], [10.314, 0.229, 12.488], [4.089, 3.339, 15.506]]}, "run_times": ["melt and quench of 2 cells with the learned potential PET-MAD, 64 runs (153 atoms): 1,815 to 4,744 s each on 4 vCPUs (AMD EPYC, Intel Xeon).", "r²SCAN relaxation, 127 runs (153 atoms): 96 to 649 s each on 16 vCPUs (AMD EPYC, Intel Xeon).", "HSE06 single point, 4 runs (153 atoms): 370 to 755 s each on 16 vCPUs (AMD EPYC, Intel Xeon)."]}